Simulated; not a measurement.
{"formula": "Ba2NiTeO6", "space_group": "R-3m", "property": "phonon spectrum", "method": {"name": "harmonic phonons by finite displacements in r²SCAN+U", "program": "Our DFT code for the forces and phonopy 4.13 for the interpolation, with our own scripts for the force constants and sums", "known_error": "In our tests of r²SCAN, 11 of 136 crystals with a measured structure had an imaginary mode, and in 7 crystals whose lowest mode was at 20i to 73i cm⁻¹, VASP's lay within 9 cm⁻¹ of it."}, "notes": ["The force constants are from frozen waves at 6 distinct wavevectors, on a superlattice that is at least 11 Å across.", "Its magnetic state has less symmetry than its space group, as has any distortion that comes with it, which can split modes, and where it makes two kinds of one named point, the softer is listed.", "The LO–TO splitting is from Born charges and ε∞ found by perturbation theory in our DFT code with PBEsol+U, on the crystal as relaxed in PBEsol+U, with a U of 6.2 eV on Ni, so the longitudinal modes and the highest frequency are less sure than the rest.", "The optical frequencies at Γ are without the shift of the longitudinal modes.", "The zone's boundary is listed only where a wave doubles the cell.", "The dispersion's lines are in the reciprocal axes of the conventional cell, and run from Γ up to the wave that doubles the primitive cell. A point with * is interpolated, which is least sure for the lowest branches, and can make a real mode imaginary. At ζ = 0 the longitudinal modes have their shift for that direction. A mode with * that lies below the lowest calculated one may be the interpolation's own error. The moments make some equivalent directions unlike. Each line is only one of those, and its indices don't say which.", "A negative frequency is an imaginary one.", "Wavevectors q are in the reciprocal axes of the conventional cell.", "The values leave out spin–orbit coupling.", "The remaining notes are on the crystal's structure and ground state.", "In our tests on oxides of divalent Mn or Ni, the gap in r²SCAN with a U was mostly too narrow, by up to 1.8 eV.", "r²SCAN+U can choose the wrong magnetic order, or give one to a crystal that really has none."], "caution": "Some of these results are doubtful; see the notes after them.", "structure": {"cell": {"a": 5.815, "c": 28.67}, "sites": [["Ba", "6c", 0, 0, 0.126], ["Ba", "6c", 0, 0, 0.2841], ["Ni", "6c", 0, 0, 0.4062], ["Te", "3a", 0, 0, 0], ["Te", "3b", 0, 0, 0.5], ["O", "18h", 0.1524, 0.8476, 0.4591], ["O", "18h", 0.1557, 0.8443, 0.0391]], "relaxed_in": "r²SCAN+U (U = 2.4 eV on Ni)", "starting_structure": "a measured one from the Crystallography Open Database"}, "values": {"has_imaginary_modes": true, "most_imaginary_frequency_cm-1": -22, "most_imaginary_at": "Γ", "highest_frequency_cm-1": 750, "optical_frequencies_at_gamma_cm-1": [-22, -9, 58, 82, 82, 87, 91, 98, 100, 101, 106, 115, 115, 122, 122, 140, 140, 169, 176, 176, 179, 216, 216, 224, 225, 234, 244, 245, 252, 258, 264, 322, 322, 345, 345, 364, 365, 365, 377, 390, 390, 401, 401, 442, 465, 577, 577, 606, 606, 611, 611, 644, 644, 666, 684, 734, 741], "highest_longitudinal_frequency_at_gamma_cm-1": 746, "frequencies_at_zone_boundary_cm-1": {"q = (0, 0, 3/2)": [-16, 12, 43, 43, 53, 53, 72, 83, 86, 92, 93, 108, 108, 113, 113, 122, 122, 126, 140, 140, 158, 160, 185, 185, 205, 206, 221, 221, 244, 252, 252, 252, 269, 309, 322, 322, 347, 347, 362, 363, 379, 389, 389, 402, 402, 407, 467, 491, 578, 578, 600, 601, 615, 615, 644, 644, 684, 709, 741, 750], "q = (0, 1/2, 1)": [61, 68, 70, 77, 80, 82, 85, 94, 95, 100, 104, 105, 116, 121, 131, 132, 133, 140, 146, 164, 183, 184, 195, 196, 200, 207, 228, 236, 236, 247, 255, 269, 276, 280, 322, 327, 349, 352, 355, 358, 391, 396, 397, 398, 419, 423, 444, 459, 575, 607, 611, 622, 638, 645, 649, 667, 676, 689, 719, 736], "q = (1/2, 0, 1/2)": [62, 71, 71, 78, 82, 83, 85, 89, 99, 101, 101, 106, 121, 122, 129, 137, 138, 143, 151, 158, 168, 175, 185, 198, 204, 206, 226, 235, 242, 249, 261, 275, 275, 279, 319, 327, 353, 353, 355, 356, 390, 395, 399, 403, 403, 427, 446, 457, 577, 600, 616, 620, 638, 644, 658, 659, 679, 690, 718, 737]}, "dispersion_cm-1": {"(ζ, 0, 0)": {"ζ = 0": [-22, -9, 0, 0, 0, 58, 82, 82, 87, 91, 98, 100, 101, 106, 115, 115, 122, 134, 140, 168, 169, 176, 176, 179, 216, 224, 225, 231, 234, 245, 246, 252, 258, 264, 322, 322, 345, 364, 365, 365, 366, 377, 390, 401, 401, 435, 442, 465, 577, 577, 606, 607, 611, 626, 644, 666, 684, 704, 734, 741], "ζ = 3/4*": [43, 60, 60, 71, 74, 81, 82, 85, 96, 101, 104, 106, 107, 108, 111, 121, 122, 139, 144, 146, 165, 179, 187, 190, 205, 217, 222, 225, 245, 253, 256, 259, 267, 285, 321, 327, 347, 349, 362, 362, 380, 390, 391, 402, 411, 424, 452, 460, 578, 596, 600, 616, 626, 638, 644, 655, 682, 706, 724, 739], "ζ = 3/2": [65, 68, 70, 77, 80, 82, 86, 94, 95, 100, 103, 104, 116, 121, 129, 131, 133, 140, 146, 164, 183, 184, 195, 196, 200, 208, 228, 236, 236, 247, 255, 270, 276, 280, 322, 327, 349, 353, 355, 358, 390, 396, 397, 398, 419, 423, 444, 459, 575, 607, 611, 622, 638, 645, 649, 667, 676, 690, 719, 735]}, "(ζ, ζ, 0)": {"ζ = 0": [-22, -9, 0, 0, 0, 58, 82, 82, 87, 91, 98, 100, 101, 106, 115, 115, 122, 134, 140, 167, 169, 176, 176, 179, 216, 224, 225, 231, 234, 244, 246, 252, 258, 264, 322, 322, 345, 364, 364, 365, 366, 377, 390, 401, 401, 436, 443, 465, 577, 577, 606, 607, 611, 625, 644, 666, 684, 704, 734, 741], "ζ = 1/3*": [69, 70, 76, 82, 82, 91, 91, 93, 99, 100, 109, 111, 113, 123, 130, 133, 137, 150, 155, 157, 160, 186, 189, 198, 204, 206, 232, 234, 246, 249, 250, 276, 276, 282, 323, 325, 352, 353, 354, 356, 394, 395, 400, 405, 407, 427, 448, 450, 589, 591, 621, 622, 640, 648, 648, 658, 677, 705, 706, 734], "ζ = 1/2": [65, 68, 70, 77, 80, 82, 86, 94, 95, 100, 103, 104, 116, 121, 129, 131, 133, 140, 146, 164, 183, 184, 195, 196, 200, 208, 228, 236, 236, 247, 255, 270, 276, 280, 322, 327, 349, 353, 355, 358, 390, 396, 397, 398, 419, 423, 444, 459, 575, 607, 611, 622, 638, 645, 649, 667, 676, 690, 719, 735]}, "(0, 0, ζ)": {"ζ = 0": [-22, -9, 0, 0, 0, 58, 82, 82, 87, 95, 100, 101, 106, 115, 115, 122, 123, 123, 140, 140, 169, 176, 176, 190, 216, 216, 224, 225, 234, 244, 245, 252, 258, 313, 322, 322, 345, 345, 364, 365, 377, 390, 390, 401, 401, 409, 465, 486, 577, 577, 606, 607, 611, 611, 644, 644, 684, 706, 741, 746], "ζ = 3/8*": [-23, -12, 13, 15, 26, 60, 79, 79, 86, 95, 102, 102, 105, 115, 115, 122, 122, 123, 140, 140, 167, 177, 177, 186, 215, 215, 223, 224, 235, 246, 247, 255, 258, 312, 322, 322, 345, 345, 364, 364, 377, 389, 390, 401, 401, 409, 465, 487, 577, 577, 605, 605, 612, 612, 644, 644, 684, 707, 741, 747], "ζ = 3/4*": [-22, -9, 24, 24, 50, 65, 71, 72, 86, 94, 103, 104, 104, 114, 114, 122, 122, 125, 140, 140, 163, 175, 180, 180, 211, 212, 221, 222, 238, 249, 249, 256, 261, 311, 322, 322, 346, 346, 363, 364, 378, 389, 389, 401, 402, 408, 466, 489, 577, 577, 603, 603, 614, 614, 644, 644, 684, 708, 741, 748], "ζ = 3/2": [-16, 12, 43, 43, 53, 53, 72, 83, 86, 92, 93, 108, 108, 113, 113, 122, 122, 126, 140, 140, 158, 160, 185, 185, 205, 206, 221, 221, 244, 252, 252, 252, 269, 309, 322, 322, 347, 347, 362, 363, 379, 389, 389, 402, 402, 407, 467, 491, 578, 578, 600, 601, 615, 615, 644, 644, 684, 709, 741, 750]}}, "density_of_states": {"bin_width_cm-1": 40, "percent_of_modes": [1, 8, 16, 9, 7, 7, 9, 1, 9, 6, 5, 3, 0, 0, 3, 6, 5, 4, 2], "percent_imaginary": "<0.1"}, "mean_frequency_cm-1": null, "zero_point_energy_meV_per_atom": null, "vibrational_entropy_J_per_K_mol_atoms": null, "isochoric_heat_capacity_J_per_K_mol_atoms": null}, "measured": ["Measured: highest zone-centre phonon 750.7 cm⁻¹ (powder, Raman at ambient conditions).", "Measured: highest zone-centre phonon 752 cm⁻¹ (polycrystal, 300 K, Raman)."], "ground_state": {"method": "r²SCAN+U", "program": "our DFT code", "energy_above_hull_meV_per_atom": 0, "magnetic_order": "antiferromagnetic"}, "notes_on_the_results": {"notes": ["There are imaginary modes at 2 of the 6 wavevectors that were calculated. The lowest calculated mode is 22i cm⁻¹ at Γ. It has 81% of its kinetic energy on O and 13% on Ba. O moves furthest. So the crystal would probably distort at 0 K, unless zero-point motion prevents it. Heat can make such a structure stable, which harmonic phonons can't show.", "The sums over the modes don't count as values, since they need every mode to be real. With every imaginary mode taken as a real one of the same size, the sums over the zone give a mean frequency of 307 cm⁻¹, a zero-point energy of 57.0 meV per atom, and at 298 K an entropy of 24.4 and a heat capacity of 20.1 J/(K·mol of atoms). The lowest gap in the spectrum runs from 313 to 319 cm⁻¹.", "The forces are those of its calculated antiferromagnetic order at 0 K."]}, "run_times": {"this_property": ["Our DFT code, r²SCAN+U single point, 161 runs (spin-polarised): from 27 s (40 atoms, 36 k-points) to 5.3 min (80 atoms, 18 k-points) on 16 vCPUs, summing to 2.8 h.", "Our DFT code, PBEsol+U single point (40 atoms, 16 k-points, spin-polarised): 28 s on 4 vCPUs (AMD EPYC).", "Our DFT code, PBEsol+U single point (40 atoms, 80 k-points, spin-polarised): 24 s on 16 vCPUs (AMD EPYC).", "Our DFT code, PBEsol+U relaxation (40 atoms, 16 k-points, spin-polarised, 10 steps): 22 s on 16 vCPUs (AMD EPYC).", "Our DFT code, PBEsol+U single point with band energies, 2 runs (40 atoms, 80 k-points, spin-polarised): 34 s (bands at 12 k-points) and 54 s (bands at 53 k-points) on 16 vCPUs (AMD EPYC).", "Our DFT code, PBEsol+U DFPT permittivity and Born charges with their ground state (40 atoms, 36 k-points, 48-point k-mesh for the field's response in a reduced basis, spin-polarised): 12 min on 32 vCPUs (AMD EPYC).", "phonopy, phonon spectrum and thermal properties from given force constants (20 atoms): 29 s on 4 vCPUs (Intel Xeon).", "phonopy, phonon density of states from given force constants (20 atoms): 12 s on 4 vCPUs (Intel Xeon).", "phonopy, phonon dispersion from given force constants (20 atoms): 2 s on 4 vCPUs (Intel Xeon).", "Together these used 53 vCPU-hours."]}}